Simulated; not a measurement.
{"series": "A film of a polar (Pca2₁) fluorite-type crystal (001), 8 cation planes thick, at the polar bulk's lattice, between Si-ended WSi₂(001) electrodes", "what_changes": "the film", "about": "These values are gathered from the members' own records, and the series may have further members that aren't given here. A pair of members is compared in the methods that have both. The methods disagree on it if two put it in opposite orders, each by more than any stated margin, and it's otherwise too close to tell if one is within that margin. Signs are counted likewise. A percentage is null where the mean size is within the margin. Agreement between methods doesn't show that they're right.", "quantities": [{"quantity": "the electron barrier at the top electrode, with the polarisation pointing towards it, with HSE06's band edges, in eV", "methods_and_checks": ["Each is a shorted, periodic stack at 0 K, relaxed in r²SCAN+rVV10 in VASP from one domain, with interfaces that the learned potential PET-MAD proposed. The other methods are single points on that structure. The electrodes are strained onto the film, by amounts and in cells that can differ between members. An alloy is one ordered arrangement. A stack with an electrode of pure Fe, Co or Ni has collinear spin, and any other has no spin, even if it's magnetic. A barrier is the distance from the Fermi level to the film's band edge, extrapolated to its outermost cations along the straight line of the electrostatic potential at its middle's atoms, whose slope is the field. In a polar (001) fluorite that line is fitted with a tail from each face, which falls to 31% a plane, so its field is the one that the middle would have without the faces' distortions. The values with HSE06's edges are r²SCAN+rVV10's, moved by HSE06's shift of the edge in the film's bulk, so for one bulk their changes are r²SCAN+rVV10's own. These ideal interfaces miss our marks against measured ones, which are rough, oxidised and full of defects. Our 52 barriers with HSE06's edges are a mean of 0.6 eV (28%) off, counting three that we couldn't calculate as wholly wrong, and their changes between electrodes 0.47 eV (94%), with 71% of signs right. In GaN the Fermi level always came out too near the valence band, by up to 1.2 eV. In our own tests, HSE06 in the whole stack differed from its edges alone by a mean of 0.15 eV, and by up to 0.7 (25%). An electrode twice as thick moved two stacks' barriers by up to 0.07 eV (3%), and Quantum ESPRESSO matched VASP's PBEsol barriers to a mean of 0.01 eV (under 1%). Faces of nearly the same energy can have very different barriers, and the search can miss a lower one. Between HfO₂, Hf₀.₅Zr₀.₅O₂ and ZrO₂ on one electrode, beyond the usual shift between those films, 30% of the barriers differed by over 0.25 eV (14% of their mean), and the worst by 2.5 eV, which can reverse the change on switching. So such a difference may come from the face that was found, and not from the film or electrode."], "members": [{"member": "HfO₂", "note": "Its cell has 52 Å², with an electrode strained by up to 3%. The film is reconstructed at the face that the polarisation points towards, which can move a barrier by several tenths of an eV.", "HSE06's edges on r²SCAN+rVV10's line-up": 3.19}, {"member": "Hf₀.₅Zr₀.₅O₂", "note": "Its cell has 53 Å², with an electrode strained by up to 4%. The film is reconstructed at the face that the polarisation points towards, which can move a barrier by several tenths of an eV. It has doubts on the k-mesh.", "HSE06's edges on r²SCAN+rVV10's line-up": 2.75}]}, {"quantity": "the electron barrier at the top electrode, with the polarisation pointing towards it, in eV", "methods_and_checks": ["Each is a shorted, periodic stack at 0 K, relaxed in r²SCAN+rVV10 in VASP from one domain, with interfaces that the learned potential PET-MAD proposed. The other methods are single points on that structure. The electrodes are strained onto the film, by amounts and in cells that can differ between members. An alloy is one ordered arrangement. A stack with an electrode of pure Fe, Co or Ni has collinear spin, and any other has no spin, even if it's magnetic. A barrier is the distance from the Fermi level to the film's band edge, extrapolated to its outermost cations along the straight line of the electrostatic potential at its middle's atoms, whose slope is the field. In a polar (001) fluorite that line is fitted with a tail from each face, which falls to 31% a plane, so its field is the one that the middle would have without the faces' distortions. These ideal interfaces miss our marks against measured ones, which are rough, oxidised and full of defects. Our 52 barriers with HSE06's edges are a mean of 0.6 eV (28%) off, counting three that we couldn't calculate as wholly wrong, and their changes between electrodes 0.47 eV (94%), with 71% of signs right. In GaN the Fermi level always came out too near the valence band, by up to 1.2 eV. In our own tests, HSE06 in the whole stack differed from its edges alone by a mean of 0.15 eV, and by up to 0.7 (25%). An electrode twice as thick moved two stacks' barriers by up to 0.07 eV (3%), and Quantum ESPRESSO matched VASP's PBEsol barriers to a mean of 0.01 eV (under 1%). Faces of nearly the same energy can have very different barriers, and the search can miss a lower one. Between HfO₂, Hf₀.₅Zr₀.₅O₂ and ZrO₂ on one electrode, beyond the usual shift between those films, 30% of the barriers differed by over 0.25 eV (14% of their mean), and the worst by 2.5 eV, which can reverse the change on switching. So such a difference may come from the face that was found, and not from the film or electrode."], "members": [{"member": "HfO₂", "note": "Its cell has 52 Å², with an electrode strained by up to 3%. The film is reconstructed at the face that the polarisation points towards, which can move a barrier by several tenths of an eV.", "r²SCAN+rVV10": 2.76, "PBEsol": 2.43, "LDA": 2.34, "RPBE": 2.6, "TASK": 3.36}, {"member": "Hf₀.₅Zr₀.₅O₂", "note": "Its cell has 53 Å², with an electrode strained by up to 4%. The film is reconstructed at the face that the polarisation points towards, which can move a barrier by several tenths of an eV. It has doubts on the k-mesh.", "r²SCAN+rVV10": 2.33, "PBEsol": 2.03, "LDA": 1.96, "RPBE": 2.11, "TASK": 2.78}], "agreement": {"margin": 0.05, "all methods": {"on_each_member's_sign": {"agree": 2, "disagree": 0}, "on_each_pair's_order": {"agree": 1, "disagree": 0}}, "PBEsol against r²SCAN+rVV10": {"on_each_member's_sign": {"agree": 2, "disagree": 0}, "on_each_pair's_order": {"agree": 1, "disagree": 0}, "mean_difference": -0.315, "mean_absolute_difference_as_percent_of_the_mean_size": 12.4, "mean_absolute_difference_in_changes_between_members_as_percent_of_their_mean_size": 7.0}, "LDA against r²SCAN+rVV10": {"on_each_member's_sign": {"agree": 2, "disagree": 0}, "on_each_pair's_order": {"agree": 1, "disagree": 0}, "mean_difference": -0.395, "mean_absolute_difference_as_percent_of_the_mean_size": 15.5, "mean_absolute_difference_in_changes_between_members_as_percent_of_their_mean_size": 11.6}, "RPBE against r²SCAN+rVV10": {"on_each_member's_sign": {"agree": 2, "disagree": 0}, "on_each_pair's_order": {"agree": 1, "disagree": 0}, "mean_difference": -0.19, "mean_absolute_difference_as_percent_of_the_mean_size": 7.5, "mean_absolute_difference_in_changes_between_members_as_percent_of_their_mean_size": 14.0}, "TASK against r²SCAN+rVV10": {"on_each_member's_sign": {"agree": 2, "disagree": 0}, "on_each_pair's_order": {"agree": 1, "disagree": 0}, "mean_difference": 0.525, "mean_absolute_difference_as_percent_of_the_mean_size": 20.6, "mean_absolute_difference_in_changes_between_members_as_percent_of_their_mean_size": 34.9}}}, {"quantity": "the electron barrier at the top electrode, with the polarisation pointing away from it, with HSE06's band edges, in eV", "methods_and_checks": ["Each is a shorted, periodic stack at 0 K, relaxed in r²SCAN+rVV10 in VASP from one domain, with interfaces that the learned potential PET-MAD proposed. The other methods are single points on that structure. The electrodes are strained onto the film, by amounts and in cells that can differ between members. An alloy is one ordered arrangement. A stack with an electrode of pure Fe, Co or Ni has collinear spin, and any other has no spin, even if it's magnetic. A barrier is the distance from the Fermi level to the film's band edge, extrapolated to its outermost cations along the straight line of the electrostatic potential at its middle's atoms, whose slope is the field. In a polar (001) fluorite that line is fitted with a tail from each face, which falls to 31% a plane, so its field is the one that the middle would have without the faces' distortions. The values with HSE06's edges are r²SCAN+rVV10's, moved by HSE06's shift of the edge in the film's bulk, so for one bulk their changes are r²SCAN+rVV10's own. These ideal interfaces miss our marks against measured ones, which are rough, oxidised and full of defects. Our 52 barriers with HSE06's edges are a mean of 0.6 eV (28%) off, counting three that we couldn't calculate as wholly wrong, and their changes between electrodes 0.47 eV (94%), with 71% of signs right. In GaN the Fermi level always came out too near the valence band, by up to 1.2 eV. In our own tests, HSE06 in the whole stack differed from its edges alone by a mean of 0.15 eV, and by up to 0.7 (25%). An electrode twice as thick moved two stacks' barriers by up to 0.07 eV (3%), and Quantum ESPRESSO matched VASP's PBEsol barriers to a mean of 0.01 eV (under 1%). Faces of nearly the same energy can have very different barriers, and the search can miss a lower one. Between HfO₂, Hf₀.₅Zr₀.₅O₂ and ZrO₂ on one electrode, beyond the usual shift between those films, 30% of the barriers differed by over 0.25 eV (14% of their mean), and the worst by 2.5 eV, which can reverse the change on switching. So such a difference may come from the face that was found, and not from the film or electrode."], "members": [{"member": "HfO₂", "note": "Its cell has 52 Å², with an electrode strained by up to 3%. The film is reconstructed at the face that the polarisation points towards, which can move a barrier by several tenths of an eV.", "HSE06's edges on r²SCAN+rVV10's line-up": 2.23}, {"member": "Hf₀.₅Zr₀.₅O₂", "note": "Its cell has 53 Å², with an electrode strained by up to 4%. The film is reconstructed at the face that the polarisation points towards, which can move a barrier by several tenths of an eV. It has doubts on the k-mesh.", "HSE06's edges on r²SCAN+rVV10's line-up": 1.85}]}, {"quantity": "the electron barrier at the top electrode, with the polarisation pointing away from it, in eV", "methods_and_checks": ["Each is a shorted, periodic stack at 0 K, relaxed in r²SCAN+rVV10 in VASP from one domain, with interfaces that the learned potential PET-MAD proposed. The other methods are single points on that structure. The electrodes are strained onto the film, by amounts and in cells that can differ between members. An alloy is one ordered arrangement. A stack with an electrode of pure Fe, Co or Ni has collinear spin, and any other has no spin, even if it's magnetic. A barrier is the distance from the Fermi level to the film's band edge, extrapolated to its outermost cations along the straight line of the electrostatic potential at its middle's atoms, whose slope is the field. In a polar (001) fluorite that line is fitted with a tail from each face, which falls to 31% a plane, so its field is the one that the middle would have without the faces' distortions. These ideal interfaces miss our marks against measured ones, which are rough, oxidised and full of defects. Our 52 barriers with HSE06's edges are a mean of 0.6 eV (28%) off, counting three that we couldn't calculate as wholly wrong, and their changes between electrodes 0.47 eV (94%), with 71% of signs right. In GaN the Fermi level always came out too near the valence band, by up to 1.2 eV. In our own tests, HSE06 in the whole stack differed from its edges alone by a mean of 0.15 eV, and by up to 0.7 (25%). An electrode twice as thick moved two stacks' barriers by up to 0.07 eV (3%), and Quantum ESPRESSO matched VASP's PBEsol barriers to a mean of 0.01 eV (under 1%). Faces of nearly the same energy can have very different barriers, and the search can miss a lower one. Between HfO₂, Hf₀.₅Zr₀.₅O₂ and ZrO₂ on one electrode, beyond the usual shift between those films, 30% of the barriers differed by over 0.25 eV (14% of their mean), and the worst by 2.5 eV, which can reverse the change on switching. So such a difference may come from the face that was found, and not from the film or electrode."], "members": [{"member": "HfO₂", "note": "Its cell has 52 Å², with an electrode strained by up to 3%. The film is reconstructed at the face that the polarisation points towards, which can move a barrier by several tenths of an eV.", "r²SCAN+rVV10": 1.8, "PBEsol": 1.52, "LDA": 1.44, "RPBE": 1.65, "TASK": 2.28}, {"member": "Hf₀.₅Zr₀.₅O₂", "note": "Its cell has 53 Å², with an electrode strained by up to 4%. The film is reconstructed at the face that the polarisation points towards, which can move a barrier by several tenths of an eV. It has doubts on the k-mesh.", "r²SCAN+rVV10": 1.43, "PBEsol": 1.18, "LDA": 1.12, "RPBE": 1.23, "TASK": 1.77}], "agreement": {"margin": 0.05, "all methods": {"on_each_member's_sign": {"agree": 2, "disagree": 0}, "on_each_pair's_order": {"agree": 1, "disagree": 0}}, "PBEsol against r²SCAN+rVV10": {"on_each_member's_sign": {"agree": 2, "disagree": 0}, "on_each_pair's_order": {"agree": 1, "disagree": 0}, "mean_difference": -0.265, "mean_absolute_difference_as_percent_of_the_mean_size": 16.4, "mean_absolute_difference_in_changes_between_members_as_percent_of_their_mean_size": 8.1}, "LDA against r²SCAN+rVV10": {"on_each_member's_sign": {"agree": 2, "disagree": 0}, "on_each_pair's_order": {"agree": 1, "disagree": 0}, "mean_difference": -0.335, "mean_absolute_difference_as_percent_of_the_mean_size": 20.7, "mean_absolute_difference_in_changes_between_members_as_percent_of_their_mean_size": 13.5}, "RPBE against r²SCAN+rVV10": {"on_each_member's_sign": {"agree": 2, "disagree": 0}, "on_each_pair's_order": {"agree": 1, "disagree": 0}, "mean_difference": -0.175, "mean_absolute_difference_as_percent_of_the_mean_size": 10.8, "mean_absolute_difference_in_changes_between_members_as_percent_of_their_mean_size": 13.5}, "TASK against r²SCAN+rVV10": {"on_each_member's_sign": {"agree": 2, "disagree": 0}, "on_each_pair's_order": {"agree": 1, "disagree": 0}, "mean_difference": 0.41, "mean_absolute_difference_as_percent_of_the_mean_size": 25.4, "mean_absolute_difference_in_changes_between_members_as_percent_of_their_mean_size": 37.8}}}, {"quantity": "the upward polarisation in the film's middle, as a share of the bulk's at the same strain, after relaxing from the upward state", "methods_and_checks": ["Each is a shorted, periodic stack at 0 K, relaxed in r²SCAN+rVV10 in VASP from one domain, with interfaces that the learned potential PET-MAD proposed. The other methods are single points on that structure. The electrodes are strained onto the film, by amounts and in cells that can differ between members. An alloy is one ordered arrangement. A stack with an electrode of pure Fe, Co or Ni has collinear spin, and any other has no spin, even if it's magnetic. The barriers' changes on switching also miss our mark. Eight are a mean of 0.7 eV (130%) from measured ones, which is worse than guessing no change. SrRuO₃'s screening length on BaTiO₃ is 2.1 and 3.4 times two measured ones. An electrode twice as thick moved two stacks' changes by 0.05 eV (14 and 10%). Faces of nearly the same energy can have very different barriers, and the search can miss a lower one. Between HfO₂, Hf₀.₅Zr₀.₅O₂ and ZrO₂ on one electrode, beyond the usual shift between those films, 30% of the barriers differed by over 0.25 eV (14% of their mean), and the worst by 2.5 eV, which can reverse the change on switching. So such a difference may come from the face that was found, and not from the film or electrode."], "members": [{"member": "HfO₂", "note": "Its cell has 52 Å², with an electrode strained by up to 3%. The film is reconstructed at the face that the polarisation points towards, which can move a barrier by several tenths of an eV.", "r²SCAN+rVV10": 1.14}, {"member": "Hf₀.₅Zr₀.₅O₂", "note": "Its cell has 53 Å², with an electrode strained by up to 4%. The film is reconstructed at the face that the polarisation points towards, which can move a barrier by several tenths of an eV. It has doubts on the k-mesh.", "r²SCAN+rVV10": 1.15}]}, {"quantity": "the top electrode's electron barrier with the polarisation pointing away from it, less that with it pointing towards it, in eV", "methods_and_checks": ["Each is a shorted, periodic stack at 0 K, relaxed in r²SCAN+rVV10 in VASP from one domain, with interfaces that the learned potential PET-MAD proposed. The other methods are single points on that structure. The electrodes are strained onto the film, by amounts and in cells that can differ between members. An alloy is one ordered arrangement. A stack with an electrode of pure Fe, Co or Ni has collinear spin, and any other has no spin, even if it's magnetic. A barrier is the distance from the Fermi level to the film's band edge, extrapolated to its outermost cations along the straight line of the electrostatic potential at its middle's atoms, whose slope is the field. In a polar (001) fluorite that line is fitted with a tail from each face, which falls to 31% a plane, so its field is the one that the middle would have without the faces' distortions. A cubic electrode on a perovskite starts from one registry in both polarities, and otherwise each polarity has its own lowest interfaces. A change in their bonding can outweigh the imperfect screening, and reverse the sign. The barriers' changes on switching also miss our mark. Eight are a mean of 0.7 eV (130%) from measured ones, which is worse than guessing no change. SrRuO₃'s screening length on BaTiO₃ is 2.1 and 3.4 times two measured ones. An electrode twice as thick moved two stacks' changes by 0.05 eV (14 and 10%). Faces of nearly the same energy can have very different barriers, and the search can miss a lower one. Between HfO₂, Hf₀.₅Zr₀.₅O₂ and ZrO₂ on one electrode, beyond the usual shift between those films, 30% of the barriers differed by over 0.25 eV (14% of their mean), and the worst by 2.5 eV, which can reverse the change on switching. So such a difference may come from the face that was found, and not from the film or electrode."], "members": [{"member": "HfO₂", "note": "Its cell has 52 Å², with an electrode strained by up to 3%. The film is reconstructed at the face that the polarisation points towards, which can move a barrier by several tenths of an eV.", "r²SCAN+rVV10": -0.96, "PBEsol": -0.92, "LDA": -0.91, "RPBE": -0.95, "TASK": -1.07}, {"member": "Hf₀.₅Zr₀.₅O₂", "note": "Its cell has 53 Å², with an electrode strained by up to 4%. The film is reconstructed at the face that the polarisation points towards, which can move a barrier by several tenths of an eV. It has doubts on the k-mesh.", "r²SCAN+rVV10": -0.9, "PBEsol": -0.86, "LDA": -0.84, "RPBE": -0.88, "TASK": -1.02}], "agreement": {"margin": 0.05, "all methods": {"on_each_member's_sign": {"agree": 2, "disagree": 0}, "on_each_pair's_order": {"agree": 0, "disagree": 0, "too_close_to_tell": 1}}, "PBEsol against r²SCAN+rVV10": {"on_each_member's_sign": {"agree": 2, "disagree": 0}, "on_each_pair's_order": {"agree": 1, "disagree": 0}, "mean_difference": 0.04, "mean_absolute_difference_as_percent_of_the_mean_size": 4.3, "mean_absolute_difference_in_changes_between_members_as_percent_of_their_mean_size": 0.0}, "LDA against r²SCAN+rVV10": {"on_each_member's_sign": {"agree": 2, "disagree": 0}, "on_each_pair's_order": {"agree": 1, "disagree": 0}, "mean_difference": 0.055, "mean_absolute_difference_as_percent_of_the_mean_size": 5.9, "mean_absolute_difference_in_changes_between_members_as_percent_of_their_mean_size": 16.7}, "RPBE against r²SCAN+rVV10": {"on_each_member's_sign": {"agree": 2, "disagree": 0}, "on_each_pair's_order": {"agree": 1, "disagree": 0}, "mean_difference": 0.015, "mean_absolute_difference_as_percent_of_the_mean_size": 1.6, "mean_absolute_difference_in_changes_between_members_as_percent_of_their_mean_size": 16.7}, "TASK against r²SCAN+rVV10": {"on_each_member's_sign": {"agree": 2, "disagree": 0}, "on_each_pair's_order": {"agree": 0, "disagree": 0, "too_close_to_tell": 1}, "mean_difference": -0.115, "mean_absolute_difference_as_percent_of_the_mean_size": 12.4, "mean_absolute_difference_in_changes_between_members_as_percent_of_their_mean_size": 16.7}}}, {"quantity": "the top electrode's effective screening length, in Å", "methods_and_checks": ["Each is a shorted, periodic stack at 0 K, relaxed in r²SCAN+rVV10 in VASP from one domain, with interfaces that the learned potential PET-MAD proposed. The other methods are single points on that structure. The electrodes are strained onto the film, by amounts and in cells that can differ between members. An alloy is one ordered arrangement. A stack with an electrode of pure Fe, Co or Ni has collinear spin, and any other has no spin, even if it's magnetic. A barrier is the distance from the Fermi level to the film's band edge, extrapolated to its outermost cations along the straight line of the electrostatic potential at its middle's atoms, whose slope is the field. In a polar (001) fluorite that line is fitted with a tail from each face, which falls to 31% a plane, so its field is the one that the middle would have without the faces' distortions. The effective screening length is ε₀ times the barrier's change on switching, over the displacement field's. A cubic electrode on a perovskite starts from one registry in both polarities, and otherwise each polarity has its own lowest interfaces. A change in their bonding can outweigh the imperfect screening, and reverse the sign. The barriers' changes on switching also miss our mark. Eight are a mean of 0.7 eV (130%) from measured ones, which is worse than guessing no change. SrRuO₃'s screening length on BaTiO₃ is 2.1 and 3.4 times two measured ones. An electrode twice as thick moved two stacks' changes by 0.05 eV (14 and 10%). Faces of nearly the same energy can have very different barriers, and the search can miss a lower one. Between HfO₂, Hf₀.₅Zr₀.₅O₂ and ZrO₂ on one electrode, beyond the usual shift between those films, 30% of the barriers differed by over 0.25 eV (14% of their mean), and the worst by 2.5 eV, which can reverse the change on switching. So such a difference may come from the face that was found, and not from the film or electrode."], "members": [{"member": "HfO₂", "note": "Its cell has 52 Å², with an electrode strained by up to 3%. The film is reconstructed at the face that the polarisation points towards, which can move a barrier by several tenths of an eV.", "r²SCAN+rVV10": -0.066}, {"member": "Hf₀.₅Zr₀.₅O₂", "note": "Its cell has 53 Å², with an electrode strained by up to 4%. The film is reconstructed at the face that the polarisation points towards, which can move a barrier by several tenths of an eV. It has doubts on the k-mesh.", "r²SCAN+rVV10": -0.061}]}, {"quantity": "the field along the polarisation, in MV/cm", "methods_and_checks": ["Each is a shorted, periodic stack at 0 K, relaxed in r²SCAN+rVV10 in VASP from one domain, with interfaces that the learned potential PET-MAD proposed. The other methods are single points on that structure. The electrodes are strained onto the film, by amounts and in cells that can differ between members. An alloy is one ordered arrangement. A stack with an electrode of pure Fe, Co or Ni has collinear spin, and any other has no spin, even if it's magnetic. A barrier is the distance from the Fermi level to the film's band edge, extrapolated to its outermost cations along the straight line of the electrostatic potential at its middle's atoms, whose slope is the field. In a polar (001) fluorite that line is fitted with a tail from each face, which falls to 31% a plane, so its field is the one that the middle would have without the faces' distortions. A cubic electrode on a perovskite starts from one registry in both polarities, and otherwise each polarity has its own lowest interfaces. A change in their bonding can outweigh the imperfect screening, and reverse the sign. The barriers' changes on switching also miss our mark. Eight are a mean of 0.7 eV (130%) from measured ones, which is worse than guessing no change. SrRuO₃'s screening length on BaTiO₃ is 2.1 and 3.4 times two measured ones. An electrode twice as thick moved two stacks' changes by 0.05 eV (14 and 10%). Faces of nearly the same energy can have very different barriers, and the search can miss a lower one. Between HfO₂, Hf₀.₅Zr₀.₅O₂ and ZrO₂ on one electrode, beyond the usual shift between those films, 30% of the barriers differed by over 0.25 eV (14% of their mean), and the worst by 2.5 eV, which can reverse the change on switching. So such a difference may come from the face that was found, and not from the film or electrode."], "members": [{"member": "HfO₂", "note": "Its cell has 52 Å², with an electrode strained by up to 3%. The film is reconstructed at the face that the polarisation points towards, which can move a barrier by several tenths of an eV.", "r²SCAN+rVV10": 5.53, "PBEsol": 5.27, "LDA": 5.21, "RPBE": 5.44, "TASK": 6.15}, {"member": "Hf₀.₅Zr₀.₅O₂", "note": "Its cell has 53 Å², with an electrode strained by up to 4%. The film is reconstructed at the face that the polarisation points towards, which can move a barrier by several tenths of an eV. It has doubts on the k-mesh.", "r²SCAN+rVV10": 5.16, "PBEsol": 4.89, "LDA": 4.82, "RPBE": 5.03, "TASK": 5.82}], "agreement": {"margin": 0.3, "all methods": {"on_each_member's_sign": {"agree": 2, "disagree": 0}, "on_each_pair's_order": {"agree": 1, "disagree": 0}}, "PBEsol against r²SCAN+rVV10": {"on_each_member's_sign": {"agree": 2, "disagree": 0}, "on_each_pair's_order": {"agree": 1, "disagree": 0}, "mean_difference": -0.265, "mean_absolute_difference_as_percent_of_the_mean_size": 5.0, "mean_absolute_difference_in_changes_between_members_as_percent_of_their_mean_size": 2.7}, "LDA against r²SCAN+rVV10": {"on_each_member's_sign": {"agree": 2, "disagree": 0}, "on_each_pair's_order": {"agree": 1, "disagree": 0}, "mean_difference": -0.33, "mean_absolute_difference_as_percent_of_the_mean_size": 6.2, "mean_absolute_difference_in_changes_between_members_as_percent_of_their_mean_size": 5.4}, "RPBE against r²SCAN+rVV10": {"on_each_member's_sign": {"agree": 2, "disagree": 0}, "on_each_pair's_order": {"agree": 1, "disagree": 0}, "mean_difference": -0.11, "mean_absolute_difference_as_percent_of_the_mean_size": 2.1, "mean_absolute_difference_in_changes_between_members_as_percent_of_their_mean_size": 10.8}, "TASK against r²SCAN+rVV10": {"on_each_member's_sign": {"agree": 2, "disagree": 0}, "on_each_pair's_order": {"agree": 1, "disagree": 0}, "mean_difference": 0.64, "mean_absolute_difference_as_percent_of_the_mean_size": 12.0, "mean_absolute_difference_in_changes_between_members_as_percent_of_their_mean_size": 10.8}}}]}